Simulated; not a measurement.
{"formula": "CaIrGa3Al", "space_group": "Pmma", "property": "optical response and colour of a metal", "method": {"name": "r²SCAN", "program": "dft", "known_error": "In our tests on 21 metals, its reflectance near 633 nm missed the measured one by 4 percentage points in the median, but by 19 to 28 in copper, TiN and AuAl₂, and in an earlier test by 38 in VN."}, "notes": ["The spectrum is that of independent particles, without local fields or spin–orbit coupling. The free electrons' damping isn't calculated, but taken as 0.1 eV. The transitions between bands are smeared by 0.1 eV, and their lifetimes, which would smooth peaks and dips, are left out.", "A reflectance is a flat surface's at normal incidence, and the colour is that of its mirror reflection in daylight. They and ε are means over polarisations. The film is free-standing and has that mean ε, and the sunlight is AM1.5G. The sphere is far smaller than the wavelength, and a value for a range is a mean over photon energy.", "The lowest plasmon is taken as the first energy at which ε₁ rises through zero with an ε₂ under 2, or under 5 if that zero is sharp. The strongest peak of energy loss can lie far higher. Over 8 eV ε₁ often grazes zero, so the plasmon can be many eV wide, and another zero could have counted. Its energy hasn't been tested against measurement."], "values": {"unscreened_plasma_energy_of_free_electrons_eV": 3.86, "least_unscreened_plasma_energy_over_polarisations_eV": 3.36, "polarisation_of_plasmon_and_onset": "along b", "lowest_plasmon_eV": 14.7, "interband_onset_eV": null, "reflectance_percent": {"450 nm": 59, "550 nm": 58, "633 nm": 55, "650 nm": 53}, "permittivity_at_633_nm": {"ε1": 19, "ε2": 30}, "interband_ε2": {"0.5 eV": 18, "0.75 eV": 12, "1 eV": 13, "1.25 eV": 13, "1.5 eV": 16, "2 eV": 31, "3 eV": 19, "5 eV": 8.6}, "colour_CIELAB": {"L*": 80, "a*": -1, "b*": -2, "C*": 2}, "sunlight_absorbed_by_an_opaque_piece_percent": 47, "daylight_through_a_10_nm_film_percent": 14, "width_of_hyperbolic_range_eV": 0.0, "absorption_of_a_small_sphere_in_water_um2_per_um3": {"400 to 700 nm": 9.1, "700 to 1350 nm": 4.6}, "mean_interband_ε2_from_800_to_2500_nm": 13}, "structure": {"cell": {"a": 7.852, "b": 4.007, "c": 6.93}, "sites": [["Ca", "2e", 0.25, 0, 0.387], ["Ir", "2e", 0.25, 0, 0.8098], ["Ga", "2f", 0.25, 0.5, 0.0604], ["Ga", "4j", 0.0605, 0.5, 0.6925], ["Al", "2a", 0, 0, 0]], "relaxed_in": "r²SCAN", "starting_structure": "a calculated one from the Open Quantum Materials Database"}, "ground_state": {"method": "r²SCAN", "program": "dft", "energy_above_hull_meV_per_atom": 59, "magnetic_order": "none"}, "notes_on_the_results": {"notes": ["The free electrons' plasma energy is 3.86 eV (3.5 along a, 4.6 along b and 3.4 along c). The plasmon is given for light polarised along b, where the crystal conducts best. That polarisation's ε₁ first rises through zero at 1.21 eV, but with an ε₂ of 8.3 that is too damped to count as a plasmon. The lowest zero that is sharp, or has little loss, is the plasmon at 14.70 eV.", "Up to 8 eV, the mean ε₂ of the transitions between bands has a local peak of 32 at 2.1 eV. For light polarised along b, the ε₂ of the transitions between bands is already over 1 at 0.3 eV, the lowest energy that is looked at, so no onset is given. A clear window, in which it stays under 1 just above the plasmon, is looked for only where the plasmon lies under 5 eV.", "At 633 nm, by axis, ε is 21 + 34i along a, 18 + 17i along b and 17 + 38i along c. Depending on the polarisation, it reflects 57% along a, 48% along b and 59% along c, a contrast of 12 points by the unrounded values.", "Between 0.5 and 5 eV, a small sphere of it in water absorbs with its most prominent peak at 1.20 eV, where its cross-section for each volume is 6.4 μm² per μm³ and ε is −0.67 + 8.6i for the polarisation that absorbs most. By 5 eV that cross-section has risen further, to 60. The sphere's plasmon needs ε₁ near −3.5 and a small ε₂.", "From 2.25 eV to 2.92 eV, ε₁ is negative for one polarisation and positive for another, and that is the widest of several such stretches. But to count as hyperbolic it has to be larger in size than ε₂ in both, and no such range is 0.05 eV wide. Within that stretch it comes nearest at 2.72 eV, where ε is −4.3 + 31i along a, 2.7 + 22i along b and −3.1 + 25i along c."]}, "run_times": {"this_property": ["r²SCAN single point with independent-particle optics (12 atoms, 280 k-points, 140-point k-mesh for the optics, 154 bands, k·p interpolation between the k-points): 2.4 min on 4 vCPUs (AMD EPYC)."]}}